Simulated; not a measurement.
{"formula": "Cs5Mn2S6", "space_group": "C2/c", "property": "relaxed structure and formation energy", "method": {"name": "r²SCAN+rVV10", "program": "dft", "known_error": "On compounds with a large volume per atom in our tests, it missed measured formation enthalpies by 0.06 eV per atom and volumes by 1.7% on average. Its competing phases and elements may have used any of our builds. Put on one zero, their energies agreed within 0.13 meV per atom in nine of ten, but about one magnetic run in fifty ended in another state."}, "notes": ["DFT took every step of the relaxation. No distortion of lower symmetry was looked for, except any that an order of spins or orbitals brings, so the crystal may be unstable against one.", "The hull is built from a list of measured and predicted phases of these elements, in the same method. Most of those were relaxed by a learned potential and then loosely by DFT, which in a few left the potential's cell as it was.", "In our tests the cohesive energies of 22 transition metals missed by 0.4 eV per atom on average, and a compound carries its elements' errors in proportion.", "The states at the Fermi level are averaged over about 0.1 eV.", "A label such as Cs1 counts that element's sites, in the structure's order.", "The formation energy is relative to bcc Cs, antiferromagnetic δ-Mn (lower in r²SCAN+rVV10 than its usual form) and orthorhombic S₈.", "Our list of phases has no other structure of this formula, so none was compared.", "r²SCAN+rVV10 can give a metal moments that are too large, or that the real one lacks, and can choose the wrong order."], "caution": "Some of these results are doubtful; see the notes after them.", "values": {"formation_energy_eV_per_atom": -1.197, "energy_above_hull_meV_per_atom": 68, "cohesive_energy_eV_per_atom": 3.45, "band_gap_eV": 0.0, "states_at_fermi_level_per_eV_per_atom": 0.64, "unenhanced_sommerfeld_coefficient_mJ_per_K2_per_mol_of_atoms": 1.5, "density_g_per_cm3": 3.7, "volume_Å3_per_atom": 33.37, "magnetic_order": "antiferromagnetic", "kind_of_order_is_decided_in_this_method": false, "net_moment_μB_per_formula_unit": 0.0, "dimensions_of_bonding": 3, "is_polar": false, "nearest_neighbours_Å": {"Mn–S": 2.18, "Cs–S": 3.33}, "neighbours": {"Cs1": "6 S (2 at 3.33, 2 at 3.70 and 2 at 4.38 Å) and 4 Cs (2 at 4.20 and 2 at 4.30 Å) [2 more S at 4.59 Å]", "Cs2": "6 S at 3.44 to 3.72 Å [1 more S at 4.16 Å]", "Cs3": "6 S at 3.35 to 3.77 Å", "Mn": "4 S at 2.18 to 2.27 Å and 1 Mn at 3.02 Å [MnS₄ tetrahedron, angles 96 to 120°]", "S1": "1 Mn at 2.18 Å and 5 Cs at 3.35 to 3.72 Å", "S2": "1 Mn at 2.20 Å and 6 Cs at 3.33 to 3.77 Å", "S3": "2 Mn at 2.26 and 2.27 Å (84° apart) and 6 Cs (3 at 3.44 to 3.68 and 3 at 4.16 to 4.38 Å)"}, "shortest_distances_of_other_pairs_Å": {"Cs–Cs": 3.75}, "lowest_mixture_of_other_formulas": [{"formula": "Cs2MnS2", "space_group": "Ibam", "share_of_atoms": 0.625, "formation_energy_eV_per_atom": -1.367, "structure_is_from": "the Materials Project"}, {"formula": "Cs2S3", "space_group": "Cmc2_1", "share_of_atoms": 0.288, "formation_energy_eV_per_atom": -1.021, "structure_is_from": "the Materials Project"}, {"formula": "Cs2Mn3S4", "space_group": "Ibam", "share_of_atoms": 0.086, "formation_energy_eV_per_atom": -1.342, "structure_is_from": "the Materials Project"}], "energy_above_that_mixture_meV_per_atom": 68, "lower_form_from_a_second_start": {"space_group": "P1", "cell": {"a": 6.959, "b": 7.498, "c": 18.817, "alpha": 82.46, "beta": 88.56, "gamma": 62.63}, "sites": [["Cs", "1a", 0, 0, 0], ["Cs", "1a", 0.0161, 0.687, 0.2551], ["Cs", "1a", 0.1282, 0.2123, 0.7709], ["Cs", "1a", 0.3237, 0.9504, 0.3537], ["Cs", "1a", 0.3846, 0.1396, 0.0986], ["Cs", "1a", 0.4478, 0.4628, 0.867], ["Cs", "1a", 0.515, 0.9893, 0.5661], ["Cs", "1a", 0.6709, 0.3556, 0.3643], ["Cs", "1a", 0.7732, 0.7946, 0.763], ["Cs", "1a", 0.9288, 0.1611, 0.5617], ["Mn", "1a", 0.1123, 0.6, 0.4923], ["Mn", "1a", 0.3365, 0.5548, 0.6351], ["Mn", "1a", 0.6975, 0.4956, 0.1389], ["Mn", "1a", 0.716, 0.6535, 0.9864], ["S", "1a", 0.0141, 0.5543, 0.6042], ["S", "1a", 0.1623, 0.3678, 0.4252], ["S", "1a", 0.2761, 0.7917, 0.703], ["S", "1a", 0.4229, 0.6041, 0.5153], ["S", "1a", 0.4882, 0.5437, 0.0436], ["S", "1a", 0.5162, 0.6915, 0.2167], ["S", "1a", 0.521, 0.9514, 0.9222], ["S", "1a", 0.5862, 0.2837, 0.6999], ["S", "1a", 0.8745, 0.865, 0.425], ["S", "1a", 0.8818, 0.1999, 0.1997], ["S", "1a", 0.9104, 0.6123, 0.0894], ["S", "1a", 0.9574, 0.4647, 0.9149]]}}, "structure": {"cell": {"a": 13.343, "b": 7.138, "c": 18.615, "beta": 101.85}, "sites": [["Cs", "4e", 0, 0.0043, 0.25], ["Cs", "8f", 0.0415, 0.2505, 0.9944], ["Cs", "8f", 0.1721, 0.5424, 0.6979], ["Mn", "8f", 0.2287, 0.3525, 0.4275], ["S", "8f", 0.0827, 0.4319, 0.3583], ["S", "8f", 0.1607, 0.0473, 0.6365], ["S", "8f", 0.2277, 0.0429, 0.4558]], "relaxed_in": "r²SCAN+rVV10", "before_relaxation": {"source": "a calculated one from the Alexandria database", "space_group": "C2/c", "cell": {"a": 13.342, "b": 8.823, "c": 17.253, "beta": 99.88}, "sites": [["Cs", "4e", 0, 0.1281, 0.25], ["Cs", "8f", 0.0479, 0.2261, 0.9942], ["Cs", "8f", 0.159, 0.4236, 0.7118], ["Mn", "8f", 0.2268, 0.3607, 0.4314], ["S", "8f", 0.0758, 0.4434, 0.3772], ["S", "8f", 0.1593, 0.0505, 0.6361], ["S", "8f", 0.1895, 0.1074, 0.4423]]}}, "notes_on_the_results": {"notes": ["The crystal's relaxation moved far from the starting structure.", "Through its 4 S, Mn shares an edge with 1 Mn. That count leaves out Cs.", "Started from a learned potential's guess instead, DFT relaxes the crystal into another form, with space group P1 and 33.22 Å³ per atom, which is 8 meV per atom lower, and which the energy above the hull doesn't count. That form is antiferromagnetic, with moments of up to 3.30 μB within atomic spheres.", "Neighbours in that form: Cs1 has 7 S at 3.46 to 4.17 Å, 1 Cs at 3.88 Å and 1 Mn at 3.95 Å [1 more S at 4.64 Å]. Cs2, Cs8 and Cs9 have 6 S at 3.32 to 3.68 Å. Cs3 and Cs4 have 6 S at 3.26 to 3.88 Å. Cs5 has 8 S at 3.45 to 4.29 Å, 1 Cs at 3.88 Å and 4 Mn at 4.14 to 4.38 Å [1 more S at 4.45 Å]. Cs6 has 7 S (6 at 3.50 to 3.69 and 1 at 4.18 Å), 1 Mn at 3.75 Å and 1 Cs at 4.09 Å. Cs7 has 8 S (6 at 3.48 to 3.74 and 2 at 4.21 to 4.33 Å), 3 Cs (1 at 3.65, 1 at 3.67 and 1 at 3.95 Å) and 4 Mn at 4.05 to 4.21 Å. Cs10 has 6 S at 3.40 to 3.74 Å and 2 Cs at 3.65 and 3.67 Å [2 more S at 4.20 to 4.28 Å]. Mn1 and Mn3 have 4 S at 2.16 to 2.23 Å and 1 Mn at 2.98 to 3.04 Å [MnS₄ tetrahedron, angles 99 to 122°]. Mn2 and Mn4 have 4 S at 2.20 to 2.35 Å and 1 Mn at 2.98 to 3.04 Å [MnS₄ tetrahedron, angles 93 to 123°]. S1 has 2 Mn at 2.23 and 2.33 Å (84° apart) and 6 Cs (4 at 3.45 to 3.66 and 2 at 4.21 to 4.28 Å). S2, S3, S8 and S9 have 1 Mn at 2.17 to 2.20 Å and 6 Cs at 3.26 to 3.83 Å. S4 has 2 Mn at 2.23 and 2.35 Å (83° apart) and 4 Cs (1 at 3.48, 1 at 3.56 and 2 at 3.58 Å). S5 and S11 have 2 Mn at 2.18 to 2.30 Å (83 to 84° apart) and 4 Cs (3 at 3.40 to 3.55 and 1 at 3.99 to 4.17 Å). S6 has 1 Mn at 2.16 Å and 5 Cs at 3.31 to 3.56 Å. S7 has 1 Mn at 2.21 Å and 7 Cs at 3.49 to 4.18 Å. S10 has 1 Mn at 2.16 Å and 6 Cs at 3.50 to 4.22 Å. S12 has 1 Mn at 2.20 Å and 6 Cs (5 at 3.37 to 3.69 and 1 at 4.29 Å).", "The other values and the later notes are of the crystal, and not of that form.", "The magnetic order is undecided, since a start with parallel spins from this structure ends lower.", "Relaxed from the crystal's structure, a start with parallel spins ends as low or lower, so the magnetic order is in doubt.", "Its Fermi level lies about 0.1 eV below a gap of about 0.4 eV, with 4 holes between them for every 52 atoms."]}, "run_times": {"relaxation_and_ground_state": ["The learned potential PET-OMat, first guess at the structure, which DFT may not use (26 atoms): 16 s on 4 vCPUs (AMD EPYC).", "r²SCAN+rVV10 single point, 63 runs: from 4 s (26 atoms, 15 k-points, light settings) to 6.1 min (52 atoms, 60 k-points, spin-polarised) on 16 vCPUs, summing to 38 min.", "r²SCAN+rVV10 relaxation, 25 runs (spin-polarised): from 22 s (26 atoms, 24 k-points, 2 steps) to 31 min (52 atoms, 24 k-points, 25 steps) on 16 vCPUs, summing to 1.7 h.", "r²SCAN+rVV10 single point with band energies (52 atoms, 60 k-points, bands at 121 k-points, spin-polarised): 13 min on 16 vCPUs (Intel Xeon).", "Together these used 41 vCPU-hours."]}}